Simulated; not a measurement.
{"step": "O2* → 2 O*", "covered_by": "CH2CHCH2*, 3 in the cell, or 2.9 a nm²", "face": "Ir(111)", "about": "Part of a network of reactions for the thermal atomic layer deposition of Ir on itself. The slab was cut from the crystal at rev-vdW-DF2's lattice (a = 3.859 Å), and is 11.1 Å thick, with its lowest 67% of atoms held. In rev-vdW-DF2's tests of this slab with Cl, CO and an adatom, a finer k-mesh than the energies' moved an energy of adsorption by up to 0.02 eV (1.0%), a wider cell (where the site was the same) by 0.05 eV (2.3%), and more held layers by 0.06 eV (2.9%), where the percentages are of those energies' mean size.", "method": "Plane-wave PAW DFT in our DFT code. rev-vdW-DF2 made the structures and vibrations, from starts that learned potentials proposed, and r²SCAN+rVV10, optB88-vdW and RPBE are single points on those structures. optB88-vdW is close kin to rev-vdW-DF2, so their agreement shows little. RPBE has no dispersion, so it binds large fragments too weakly, to the slab and to each other. A star marks what is adsorbed. Energies are electronic, with no zero-point energy unless they say so. PET-MAD ran with D3 dispersion. The slab is Ir96, with its lowest 64 atoms held, in a cell of 1.03 nm² by 27.5 Å, with a dipole correction. Its k-mesh is 2×2 shifted for structures and 3×3 shifted for energies, which are extrapolated from a Gaussian smearing of 0.2 eV. Each energy had a search for lower electronic states. rev-vdW-DF2's also tested for a magnet, and the other methods have spin only where it found one. In a bond or a structure the slab's atoms are marked (s) and the layer's (l), and z is from the slab's highest atom under the layer alone. Atoms count as bonded within 1.22 times the sum of their covalent radii plus 0.1 Å, and hollows of different stacking aren't told apart. Wavenumbers are with the slab held still, so by the reduced mass the stretch of a bond to one of its atoms is too low, by up to about half where that atom is much the lighter. The layer is held still too, so the stretch of a heavy atom's bond to one of its light atoms can be several times too low. The layer's copies are spectators, and whatever the equation names is added to them. Every structure has that same count, which stay whole on the slab but are arranged anew, and its energy is taken against the layer alone, as its own search arranged it, which needn't be the lowest way. What is added can squeeze the spectators into the rest of a small cell, which can cost more than on a wide face at this coverage. Only a metal atom that is added, bare or in a complex, may bond to spectators, and not if one of its ligands is their like. Any other bond to one counts as another species, and so as another step. Whether such a layer would form, or last at a process's temperature, isn't tested here. Each reactant and product is at its lowest found, in a cell of its own with the whole layer. But O2* was sought by landing the free molecule, so a lower form may lie behind a barrier. A path may pass through such a form, and the values still count from the given one.", "the_layer_alone_in_rev-vdW-DF2": {"copies_by_their_bonds": {"C to 1 Ir (×3)": 3}}, "search": "The learned potential PET-MAD began 18 scans and 40 guesses with the bonds half made, tried tops in 112 further arrangements of the spectators, and refined the lowest. DFT tried 3 of its lowest paths, and a lower one may exist. Moves between sites, of the spectators too, are taken to be faster than the step.", "known_errors": ["Against 15 barriers of small molecules on Ru, Rh, Ir and NiAl, derived from measurements (three are those of functionals that match molecular beams, one of them RPBE), the mean absolute error was 0.41 eV (46% of the mean size) in rev-vdW-DF2, 0.50 (55%) in r²SCAN+rVV10, 0.35 (39%) in optB88-vdW and 0.16 (18%) in RPBE. On average rev-vdW-DF2 put the 7 from the gas 0.56 eV (77%) too low, the 5 splittings on the surface 0.29 eV (31%) too low and the 3 recombinations 0.28 eV (22%) too high. In rev-vdW-DF2, 29 differences between them of over 0.2 eV (0.87 on average) were 58% off, and 86% had the right sign. So rev-vdW-DF2 missed our pass mark (0.2 eV and 25%, with differences under 50% off and 85% right in sign). RPBE met it. Trends between faces are barely tested. No measured case had a halogen, a precursor or a large ligand, or was on Mo or a silicide.", "That check is of clean faces. Among spectators only two values were checked, water's binding among O on Ru and CO's barrier to burning among O on Rh (with 0.44 of a layer, against the measured 0.5), and the mean absolute error was 0.18 eV (20% of the mean size) in rev-vdW-DF2, 0.33 (37%) in r²SCAN+rVV10, 0.18 (21%) in optB88-vdW and 0.27 (30%) in RPBE. These are too few for a pass.", "A lower arrangement may exist. A fragment that is no step's reactant has seldom had such a start.", "Of 161 random states and tops on covered faces, a search twice as long from another seed found one lower by over 0.1 eV for 29 (18%), by 1.12 eV at most, and only a higher one for 25. It found one for 1 of the 2 that had none.", "In 14 random cases with no spin in the narrower cells, VASP's r²SCAN+rVV10 gave the saddles' heights over their two ends within 0.008 eV of this program's on average (1.0% of their mean size), and 0.04 eV at worst."], "outcome": "The top is a saddle that was converged on DFT's forces, with a negative curvature along its mode. DFT relaxations from its two sides gave the structures before and after it. Those could stop at 0.05 eV/Å, so either may be a shelf and no true minimum.", "top_above_the_reactants_eV": {"covered": {"rev-vdW-DF2": 0.07, "r²SCAN+rVV10": 0.15, "optB88-vdW": 0.05, "RPBE": 0.11, "range": "0.10 eV, of values near zero (0.10 eV without RPBE)"}, "clean": {"rev-vdW-DF2": 0.13, "r²SCAN+rVV10": 0.22, "optB88-vdW": 0.1, "RPBE": 0.13}}, "top_above_the_free_molecule_eV": {"covered": {"rev-vdW-DF2": -1.76, "r²SCAN+rVV10": -1.67, "optB88-vdW": -1.8, "RPBE": -0.73, "range": "1.07 eV, 72% of their mean size (0.13 eV without RPBE)", "signs": "agree"}, "clean": {"rev-vdW-DF2": -1.46, "r²SCAN+rVV10": -1.32, "optB88-vdW": -1.51, "RPBE": -0.73}}, "top_above_the_products_eV": {"covered": {"rev-vdW-DF2": 2.41, "r²SCAN+rVV10": 2.68, "optB88-vdW": 2.37, "RPBE": 2.24, "range": "0.44 eV, 18% of their mean size (0.31 eV without RPBE)"}, "clean": {"rev-vdW-DF2": 2.5, "r²SCAN+rVV10": 2.8, "optB88-vdW": 2.47, "RPBE": 2.3}}, "reaction_energy_eV": {"covered": {"rev-vdW-DF2": -2.34, "r²SCAN+rVV10": -2.53, "optB88-vdW": -2.32, "RPBE": -2.14, "range": "0.39 eV, 17% of their mean size (0.21 eV without RPBE)", "signs": "agree"}, "clean": {"rev-vdW-DF2": -2.37, "r²SCAN+rVV10": -2.57, "optB88-vdW": -2.37, "RPBE": -2.16}}, "rise_of_the_top_from_the_clean_face_eV": {"rev-vdW-DF2": -0.29, "r²SCAN+rVV10": -0.35, "optB88-vdW": -0.29, "RPBE": 0.0, "range": "0.35 eV, 151% of their mean size (0.06 eV without RPBE)", "signs": "too near zero to tell"}, "rates": {"about": "By transition-state theory, at kT/h over the highest in free energy of the top and the two sides, with no tunnelling, diffusion or count of equivalent paths. Where two fragments meet, a constant is per site, and is to be multiplied by both coverages. The adsorbate's atoms vibrate harmonically on a rigid slab, with imaginary modes and those under 50 cm⁻¹ raised to that, which understates the entropy of what is loosely bound. They leave out the layer's own vibrations and the entropy of its arrangements.", "°C": [200, 300, 400], "forward": {"rev-vdW-DF2_zero_point_change_to_the_top_eV": -0.03, "rev-vdW-DF2_prefactor_over_the_top_at_300_°C_per_s": "7.2e+12", "log10_rate_constant_per_s": {"rev-vdW-DF2": [12.4, 12.5, 12.6], "r²SCAN+rVV10": [11.5, 11.8, 12.0], "optB88-vdW": [12.5, 12.6, 12.7], "RPBE": [12.0, 12.2, 12.3], "range": [1.0, 0.8, 0.7], "range_without_RPBE": [1.0, 0.8, 0.7]}}, "backward": {"rev-vdW-DF2_zero_point_change_to_the_top_eV": -0.03, "rev-vdW-DF2_prefactor_over_the_top_at_300_°C_per_s": "1.4e+13", "log10_rate_constant_per_s": {"rev-vdW-DF2": [-12.2, -7.7, -4.6], "r²SCAN+rVV10": [-15.1, -10.1, -6.6], "optB88-vdW": [-11.9, -7.5, -4.4], "RPBE": [-10.5, -6.3, -3.4], "range": [4.6, 3.8, 3.2], "range_without_RPBE": [3.2, 2.6, 2.2]}}, "from_the_gas": {"about": "Of an ideal gas that is trapped at every collision, and then either leaves or takes this step, on 15 sites a nm². It assumes a free way to where the path begins, which may be a ready hole in the layer, so the real chance may be orders of magnitude lower.", "collisions_per_site_and_s_at_10_Pa": [14000.0, 13000.0, 12000.0], "log10_chance_per_collision_if_the_way_in_is_free": {"rev-vdW-DF2": [0.0, 0.0, 0.0], "r²SCAN+rVV10": [0.0, 0.0, 0.0], "optB88-vdW": [0.0, 0.0, 0.0], "RPBE": [0.0, 0.0, 0.0], "range": [0.0, 0.0, 0.0], "range_without_RPBE": [0.0, 0.0, 0.0]}}}, "in_rev-vdW-DF2": {"apart": {"O2*": "O to 1 Ir (×2)", "O*": "O to 3 Ir"}, "along_the_path": {"before": {"eV_against_the_top_on_the_structures_mesh": -0.07, "parting_O1–O2_Å": 1.44, "bonded": "O to 1 Ir (×2)"}, "top": {"eV_against_the_top_on_the_structures_mesh": 0.0, "parting_O1–O2_Å": 1.67, "bonded": "O to 1 Ir (×2)"}, "after": {"eV_against_the_top_on_the_structures_mesh": -0.3, "parting_O1–O2_Å": 2.52, "bonded": "O to 1 Ir (×2)"}}, "at_the_top": {"bonds_to_the_slab_Å": {"O1–Ir(s)": [1.89], "O2–Ir(s)": [1.9]}, "bader_charge_e": -0.97, "bader_charges_e": {"O1": -0.48, "O2": -0.5}, "work_function_eV": {"the_layer_alone": 4.14, "with_it": 4.44}, "wavenumbers_cm-1": "358i 158 220 311 551 592", "to_the_nearest_spectators_Å": ["O2–H(l) 2.23", "O1–H(l) 2.25", "O1–H(l) 2.66"], "structure_Å": "O1 0.00 0.00 1.70; O2 -0.93 1.39 1.69; Ir(s) 0.24 -0.45 -0.11; Ir(s) -1.11 1.85 -0.14; H(l) -0.03 3.33 2.34; H(l) -1.12 -1.83 2.38; H(l) 2.57 0.26 2.37"}}, "doubts": ["The barrier to getting through the layer from the gas has no estimate here, and may be what limits this step."], "run_times": ["a search for a fragment's layers with the learned potential PET-MAD (152 atoms): 3,305 s on 16 vCPUs (AMD EPYC).", "anneals by molecular dynamics, and relaxations with a learned potential, and not DFT (120 atoms): 92 s on one shared H100.", "relaxations with a learned potential, and not DFT (120 atoms): 2 s on one shared H100.", "rev-vdW-DF2 relaxation of a slab in our DFT code, 5 runs (120 atoms): 122 to 347 s each on 16 vCPUs (AMD EPYC, Intel Xeon).", "rev-vdW-DF2 single point on a slab in our DFT code, with a search for lower electronic states, 4 runs (120 to 122 atoms): 62 to 752 s each on 16 vCPUs (AMD EPYC).", "a search for a fragment's poses with the learned potential PET-MAD (98 atoms): 191 s on 16 vCPUs (AMD EPYC).", "a search for a step's saddles with the learned potential PET-MAD, 2 runs (98 to 122 atoms): 664 to 1,263 s each on 16 vCPUs (AMD EPYC, Intel Xeon).", "a search for a fragment's poses among spectators with the learned potential PET-MAD (122 atoms): 375 s on 16 vCPUs (AMD EPYC).", "rev-vdW-DF2 search for a saddle and its ends in our DFT code, with the learned potential PET-MAD choosing the steps (122 atoms): 10,537 s on 16 vCPUs (Intel Xeon).", "r²SCAN+rVV10 single point on a slab in our DFT code, with a search for lower electronic states, 2 runs (120 to 122 atoms): 332 to 368 s each on 16 vCPUs (AMD EPYC).", "optB88-vdW single point on a slab in our DFT code, with a search for lower electronic states, 2 runs (120 to 122 atoms): 81 to 116 s each on 16 vCPUs (AMD EPYC).", "RPBE single point on a slab in our DFT code, with a search for lower electronic states, 2 runs (120 to 122 atoms): 95 to 138 s each on 16 vCPUs (AMD EPYC, Intel Xeon).", "rev-vdW-DF2 force constants of an adsorbate by finite differences in our DFT code (122 atoms): 412 s on 16 vCPUs (AMD EPYC)."]}